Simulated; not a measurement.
{"fragment": "Mo(PF3)6", "formula": "MoP6F18", "face": "Mo₅Si₃(110)", "about": "Part of a network of reactions for the thermal atomic layer deposition of Mo5Si3 on itself. The slab was cut from the crystal at rev-vdW-DF2's lattice (a = 9.661, c = 4.905 Å), and is 6.8 Å thick, with its lowest 39% of atoms held and Si outermost. In rev-vdW-DF2 it had the lowest surface energy of 18 endings of 3 low-index faces that aren't polar, each in its smallest cell, at chemical potentials midway between those of the film's equilibria with its two neighbouring solids. In rev-vdW-DF2's tests of this slab with Cl, CO and an adatom, a finer k-mesh than the energies' moved an energy of adsorption by up to 0.01 eV (0.7%), a wider cell (where the site was the same) by 0.010 eV (0.5%), and more held layers by 0.11 eV (5.8%), where the percentages are of those energies' mean size.", "method": "Plane-wave PAW DFT. rev-vdW-DF2 made the structures and vibrations, from starts that learned potentials proposed, and r²SCAN+rVV10, optB88-vdW and RPBE are single points on those structures. optB88-vdW is close kin to rev-vdW-DF2, so their agreement shows little, and RPBE has no dispersion, so it binds large fragments too weakly. A star marks what is adsorbed. Each fragment is alone in its cell on a clean face, where a film that grows is crowded and rough. Energies are electronic, with no zero-point energy unless they say so. The slab is Mo50Si40, with its lowest 35 atoms held, in a cell of 1.68 nm² by 27.5 Å, with a dipole correction. Its k-mesh is 2×2 shifted for structures and 3×3 shifted for energies, which are extrapolated from a Gaussian smearing of 0.2 eV. Each energy had a search for lower electronic states. rev-vdW-DF2's also tested for a magnet, and the other methods have spin only where it found one. Free molecules and solids were relaxed in rev-vdW-DF2 too, in cells and meshes of their own, and each method has one cutoff for them and the slab. Atoms count as bonded within 1.22 times the sum of their covalent radii plus 0.1 Å, and hollows of different stacking aren't told apart. Wavenumbers are with the slab held still, so by the reduced mass the stretch of a bond to one of its atoms is too low, by up to about half where that atom is much the lighter.", "search": "The learned potential PET-MAD relaxed 112 starts, which were made by bringing the free molecule down onto the face, so a form that lies behind a barrier isn't among them. It then tried 96 changes to the lowest. Another learned potential relaxed 144 more starts. DFT relaxed 4 of the proposed structures. Its metal stayed off the slab. ", "known_errors": ["Against 9 binding energies of H, O and small molecules on Ru, Rh and Ir, derived from measurements, the mean absolute error was 0.33 eV (29% of the mean size) in rev-vdW-DF2, 0.49 (43%) in r²SCAN+rVV10, 0.33 (29%) in optB88-vdW and 0.29 (25%) in RPBE. In rev-vdW-DF2, all of them were too strong. RPBE's error is mostly that of NH₃ and two alkanes, which it binds too weakly or not at all. In rev-vdW-DF2, 7 differences between them of over 0.2 eV (0.61 on average) were 25% off, and 100% had the right sign. So rev-vdW-DF2 missed our pass mark (0.2 eV and 25%, with differences under 50% off and 85% right in sign). Trends between faces are barely tested. No measured case had a halogen, a precursor or a large ligand, or was on Mo or a compound.", "In all 26 whole reactions that were checked against tabulated enthalpies (of metal halides, carbonyls and RuO₄), all four methods put the way from the gaseous precursor to the film too far uphill, by a mean 1.6 to 1.9 eV a molecule (47% to 57% of the mean size). Their spread doesn't show this error, and how it's shared among the steps is unknown.", "A random 75 early fragments were searched again, about three times as hard and from another seed. In rev-vdW-DF2 that found a state over 0.1 eV lower (3% of a mean formation energy) in 6 of them, by at most 0.8 eV. The larger ones among them had had about 50 to 65 starts on PET-MAD, where later ones have 112."], "adsorption_energy_eV": {"reaction": "Mo(PF3)6(g) → Mo(PF3)6*", "rev-vdW-DF2": -0.48, "r²SCAN+rVV10": -0.59, "optB88-vdW": -0.69, "RPBE": 0.26, "range": "0.95 eV, 188% of their mean size (0.21 eV without RPBE)", "signs": "differ, but only by RPBE's"}, "formation_energy_eV": {"reaction": "Mo(solid) + 18 HF(g) + 6 PH3(g) → Mo(PF3)6* + 18 H2(g)", "rev-vdW-DF2": -11.94, "r²SCAN+rVV10": -13.34, "optB88-vdW": -13.08, "RPBE": -7.67, "range": "5.67 eV, 49% of their mean size (1.40 eV without RPBE)", "signs": "agree"}, "desorption": {"about": "Whole, by detailed balance with an ideal gas, assuming that every collision sticks with no barrier, on 15 sites a nm². It may react sooner. The adsorbate's atoms vibrate harmonically on a rigid slab, with imaginary modes and those under 50 cm⁻¹ raised to that, which understates the entropy of what is loosely bound.", "°C": [200, 300, 400], "rev-vdW-DF2_zero_point_change_on_adsorbing_eV": 0.02, "free_energy_of_adsorption_at_10_Pa_eV": {"r²SCAN+rVV10": [0.8, 1.07, 1.34], "optB88-vdW": [0.7, 0.98, 1.25]}, "log10_rate_constant_per_s": {"r²SCAN+rVV10": [12.0, 12.9, 13.5], "optB88-vdW": [11.0, 12.0, 12.8], "range": [1.0, 0.9, 0.7]}, "unbound_at_this_structure_or_too_weakly_bound_for_a_rate_in": ["rev-vdW-DF2", "RPBE"]}, "in_rev-vdW-DF2": {"bonded": "no bond to the slab", "bonds_to_the_slab_Å": "none, and the nearest contact is 3.45 Å", "own_bonds_Å": {"Mo1–P3": 2.37, "F2–P3": 1.58, "P3–F4": 1.58, "P3–F5": 1.57, "Mo1–P7": 2.37, "F6–P7": 1.58, "P7–F8": 1.58, "P7–F9": 1.58, "Mo1–P11": 2.36, "F10–P11": 1.58, "P11–F12": 1.58, "P11–F13": 1.58, "Mo1–P15": 2.37, "F14–P15": 1.57, "P15–F16": 1.58, "P15–F17": 1.58, "Mo1–P19": 2.37, "F18–P19": 1.58, "P19–F20": 1.58, "P19–F21": 1.58, "Mo1–P23": 2.37, "F22–P23": 1.58, "P23–F24": 1.58, "P23–F25": 1.58}, "bader_charge_e": -0.11, "bader_charges_e": {"Mo1": 0.62, "F2": -0.79, "P3": 2.26, "F4": -0.79, "F5": -0.79, "F6": -0.79, "P7": 2.26, "F8": -0.8, "F9": -0.81, "F10": -0.79, "P11": 2.26, "F12": -0.79, "F13": -0.79, "F14": -0.79, "P15": 2.27, "F16": -0.79, "F17": -0.79, "F18": -0.79, "P19": 2.26, "F20": -0.8, "F21": -0.8, "F22": -0.81, "P23": 2.25, "F24": -0.79, "F25": -0.81}, "work_function_eV": {"clean": 4.94, "with_it": 4.88}, "largest_move_of_a_slab_atom_Å": 0.01, "wavenumbers_cm-1": "5i 5 11 14 17 17 22 25 26 31 34 36 52 57 58 69 75 78 80 85 88 167 168 170 193 193 197 197 198 199 202 202 204 212 214 214 316 316 317 342 343 345 356 357 359 359 361 364 405 405 406 467 468 477 480 481 507 788 790 793 803 804 811 811 814 820 824 825 839 842 846 848 850 865 912", "poses_and_their_eV_above_it_on_the_structures_mesh": [["no bond to the slab", 0.0], ["no bond to the slab", 0.03]], "structure_Å": "Mo1 0.00 0.00 5.19; F2 -3.30 -0.01 6.02; P3 -1.86 -0.25 6.63; F4 -2.15 -1.65 7.29; F5 -2.03 0.64 7.92; F6 3.18 0.82 4.16; P7 1.80 0.22 3.67; F8 2.38 -1.07 2.97; F9 1.63 1.11 2.38; F10 0.97 -2.16 7.64; P11 0.96 -1.97 6.08; F12 2.48 -2.29 5.81; F13 0.37 -3.38 5.70; F14 0.69 1.51 8.22; P15 1.26 1.23 6.78; F16 2.67 0.67 7.21; F17 1.71 2.70 6.43; F18 -1.49 3.02 5.60; P19 -0.96 2.05 4.48; F20 -0.10 3.10 3.68; F21 -2.25 2.07 3.56; F22 -2.11 -0.65 2.53; P23 -1.18 -1.31 3.61; F24 -2.21 -2.39 4.14; F25 -0.37 -2.27 2.65"}, "run_times": ["a search for a fragment's poses with the learned potential PET-MAD (115 atoms): 1,425 s on 16 vCPUs (AMD EPYC).", "relaxations with a learned potential, and not DFT (115 atoms): 11 s on one shared H100.", "rev-vdW-DF2 relaxation of a slab, 5 runs (90 to 115 atoms): 49 to 592 s each on 16 vCPUs (AMD EPYC, Intel Xeon).", "rev-vdW-DF2 single point on a slab, with a search for lower electronic states, 3 runs (90 to 115 atoms): 149 to 1,133 s each on 16 vCPUs (Intel Xeon).", "r²SCAN+rVV10 single point on a slab, with a search for lower electronic states, 2 runs (90 to 115 atoms): 187 to 382 s each on 16 vCPUs (AMD EPYC, Intel Xeon).", "optB88-vdW single point on a slab, with a search for lower electronic states, 2 runs (90 to 115 atoms): 115 to 125 s each on 16 vCPUs (AMD EPYC, Intel Xeon).", "RPBE single point on a slab, with a search for lower electronic states, 2 runs (90 to 115 atoms): 66 to 92 s each on 16 vCPUs (AMD EPYC, Intel Xeon).", "rev-vdW-DF2 force constants of an adsorbate by finite differences in the DFT code, 5 runs (115 atoms): 1,049 to 3,090 s each on 16 vCPUs (AMD EPYC, Intel Xeon)."]}